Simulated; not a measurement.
{"material": "amorphous Sb₈Se₉₂", "family": "infrared chalcogenide glasses", "design": {"base": "Se", "second": "Sb", "second_percent": 8, "third": null, "third_percent": 0, "fourth": null, "fourth_percent": 0}, "nominal_atomic_percent": {"Sb": 8.0, "Se": 92.0}, "method": "One cell of this glass. A learned potential (a NEP) made a melt of about 100 atoms at 1400 K. The DFT code then cooled it on r²SCAN+rVV10's own forces, from 1200 to 300 K at 14 K/ps under 0.3 GPa, at Γ, with large-core PAW datasets, a cutoff of 300 eV, a smearing of 0.15 eV, steps of 10 fs and a loose convergence of the electrons. It then relaxed the atoms and the volume at 0 K, with its usual datasets. One cell's values scatter about the glass's. The load was chosen to bring six trial glasses near their measured densities when a learned potential cooled them. So fast a quench leaves more disorder than a real glass has, and the composition may really crystallise or unmix. The DFT code calculated the cells in r²SCAN+rVV10 at Γ, without spin. A cell counts as relaxed if no force is over 0.15 eV/Å. A learned potential proposes how the ions follow a strain or a field, and directions in which it slides are pinned. That can leave one cell's modulus a fifth too high. The moduli are Voigt's averages, an upper bound. Neighbours are counted within 0.4 Å of the sum of their covalent radii but not across four-membered rings, and their means are over the atoms. The mean bond length averages each kind of bond's median. The formation energy is from the elements' crystals, in the same build and at the same cutoff but on their own k-meshes, with no correction. The electrons' responses are plain r²SCAN's. ε∞ and the Born charges are by perturbation theory, on a shifted 2×2×2 mesh. The spectrum is the DFT code's, of independent electrons on a 2×2×2 mesh, with the empty bands raised by HSE06's shift. Tauc's line is fitted where α is 100,000 to 400,000 per cm. The index is at 1550 nm, from that spectrum alone. The index leaves out the defects' absorption, below the Tauc gap or under 0.25 eV in r²SCAN. From that cut up to the foot of the range of Tauc's fit, or to 0.2 eV above the cut if that is higher, ε₂ is capped by a curve of Tauc's form, (1 − cut/E)², which is scaled to meet the spectrum there, so that ε₂ falls to zero with no step. That shape is a choice. The cut, and the share of ε₂ that the cap keeps, are the whole glass's. A nearly gapless cell's index can be a fifth from the others'.", "check_against_measurements": "None of these values has been checked against measurements.", "atoms_in_the_cell": {"Sb": 8, "Se": 92}, "density_g_per_cm3": 4.482, "youngs_modulus_gpa": null, "mean_coordination": 2.06, "mean_bond_length_angstrom": 2.416, "formation_energy_ev_per_atom": 0.033, "static_dielectric_constant": 12.499, "refractive_index": 2.793, "tauc_gap_ev": 1.435, "bulk_modulus_gpa": null, "shear_modulus_gpa": null, "electronic_dielectric_constant": 8.125, "hse06_gap_between_levels_at_gamma_ev": 1.445, "failures": [], "structure_relaxed_by_dft": {"cubic_cell_side_angstrom": 14.507, "positions_angstrom": {"Sb": [[0.915, 5.095, 11.095], [3.353, 11.22, 3.082], [12.326, 10.682, 10.321], [0.807, 14.065, 3.42], [7.858, 4.66, 13.762], [4.924, 0.166, 10.617], [5.119, 13.783, 7.151], [13.245, 3.57, 8.498]], "Se": [[7.866, 2.352, 9.909], [11.322, 11.391, 14.071], [11.994, 6.002, 9.867], [5.002, 1.889, 7.624], [6.014, 3.817, 12.119], [0.182, 11.626, 2.436], [12.182, 9.217, 4.922], [3.281, 5.854, 13.526], [4.185, 6.091, 6.407], [6.009, 7.448, 14.003], [5.677, 3.64, 2.768], [14.285, 8.024, 10.187], [8.109, 10.415, 12.504], [13.748, 12.126, 6.059], [4.922, 9.977, 10.321], [0.493, 7.873, 13.202], [1.772, 2.546, 11.93], [2.039, 0.297, 1.236], [6.267, 8.038, 10.8], [9.005, 0.552, 5.647], [2.443, 2.108, 4.502], [12.61, 1.539, 11.524], [10.426, 10.316, 7.65], [5.664, 10.689, 4.292], [1.885, 9.759, 4.664], [9.53, 6.853, 2.132], [1.087, 9.897, 9.655], [5.24, 5.291, 8.333], [8.64, 4.845, 5.039], [1.302, 8.644, 0.821], [3.807, 14.401, 12.912], [10.532, 6.622, 8.063], [3.031, 13.352, 4.542], [8.174, 8.539, 13.973], [12.009, 13.768, 2.16], [3.217, 9.695, 6.643], [13.959, 3.371, 2.844], [10.797, 4.532, 11.314], [3.621, 2.19, 9.635], [12.061, 13.921, 12.441], [14.127, 6.214, 5.751], [6.978, 11.056, 7.97], [5.504, 12.697, 13.15], [14.149, 1.309, 6.67], [9.639, 2.956, 8.465], [10.561, 0.434, 0.849], [0.217, 14.214, 14.377], [12.876, 8.27, 2.917], [14.012, 13.692, 7.767], [11.45, 12.857, 5.67], [10.561, 1.893, 4.309], [8.34, 7.049, 5.661], [6.294, 0.173, 1.341], [8.878, 12.02, 13.924], [6.442, 3.973, 4.987], [10.366, 0.97, 7.499], [8.474, 10.515, 6.267], [5.865, 6.746, 1.736], [9.681, 2.3, 2.265], [4.426, 10.809, 13.896], [10.964, 12.88, 10.63], [2.605, 7.577, 7.365], [6.999, 11.226, 2.417], [11.561, 9.628, 12.648], [3.261, 10.031, 11.933], [3.606, 13.01, 9.074], [0.128, 11.615, 11.026], [4.127, 7.85, 2.873], [13.013, 6.844, 13.999], [0.388, 11.893, 0.059], [2.17, 6.825, 2.063], [6.809, 6.988, 8.795], [0.211, 3.374, 0.585], [0.254, 1.352, 10.57], [1.357, 4.137, 3.952], [11.667, 6.254, 2.945], [7.411, 13.335, 8.383], [13.098, 4.49, 13.804], [4.338, 3.695, 13.737], [9.695, 8.58, 9.075], [10.884, 12.132, 3.565], [1.052, 4.635, 8.553], [9.553, 2.636, 13.299], [12.469, 4.557, 6.181], [2.022, 1.733, 6.782], [8.628, 1.131, 11.739], [7.778, 13.42, 2.668], [13.583, 8.248, 6.643], [5.046, 1.37, 2.904], [8.719, 8.381, 3.639], [3.281, 6.101, 11.196], [9.492, 6.257, 12.446]]}}, "notes_on_the_results": {"why_null": "Values of youngs_modulus_gpa, bulk_modulus_gpa and shear_modulus_gpa that aren't known to be sound are left out."}, "run_times": ["melt and quench on a learned NEP in LAMMPS, and an anneal on PET-MAD-S 1.6, of which only 4 hot melts are used here, 6 runs (100 atoms): 858 to 1,110 s each on 4 vCPUs (AMD EPYC).", "r²SCAN+rVV10 dynamics in the DFT code, for one of a quench's four stages, 16 runs (100 atoms): 182 to 247 s each on one H100.", "r²SCAN+rVV10 relaxation, 4 runs (100 atoms): 149 to 364 s each on 8 vCPUs (AMD EPYC, Intel Xeon).", "r²SCAN optical spectrum and HSE06 levels in the DFT code, 4 runs (100 atoms): 214 to 378 s each on 16 vCPUs (AMD EPYC, Intel Xeon).", "r²SCAN+rVV10 elastic constants in the DFT code, with the ions' moves proposed by the learned potential PET-MAD-S 1.6, 4 runs (100 atoms): 185 to 394 s each on 16 vCPUs (AMD EPYC, Intel Xeon).", "r²SCAN response to a field in the DFT code, 4 runs (100 atoms): 20 to 34 s each on one H100.", "r²SCAN+rVV10 force constants in the DFT code, along moves proposed by the learned potential PET-MAD-S 1.6, 4 runs (100 atoms): 121 to 253 s each on 16 vCPUs (AMD EPYC, Intel Xeon)."]}